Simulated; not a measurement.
{"formula": "Y2IrAgGa4", "space_group": "Amm2", "property": "Bader charges", "method": {"name": "r²SCAN, with Bader's analysis of the density", "program": "our DFT code", "known_error": "In our tests on over 100 crystals, our DFT code's and VASP's mean charges of an element differed by 0.01 e in the median, and by about 0.3 e at most, in perchlorates, where our DFT code's match a calculation with all the electrons."}, "notes": ["Sites are numbered by element in the order of the structure's list, and are given only where an element's atoms differ by 0.05 e or more.", "A Bader charge is not an oxidation state: in a salt it's usually smaller, and in an alloy it also counts how the atoms share the space.", "Our own script averages the atoms' charges, and gives any maximum of the density on a bond between two like atoms of a non-metal or metalloid to those atoms.", "Electrons between the atoms, as in an electride, count as an atom's unless the density has a maximum there.", "The values leave out spin–orbit coupling."], "structure": {"cell": {"a": 6.626, "b": 4.389, "c": 10.216}, "sites": [["Y", "2a", 0, 0, 0], ["Y", "2b", 0.5, 0, 0.1731], ["Ir", "2a", 0, 0, 0.2877], ["Ag", "2b", 0.5, 0, 0.8829], ["Ga", "4c", 0.1915, 0, 0.7134], ["Ga", "4c", 0.3, 0, 0.4568]], "relaxed_in": "r²SCAN", "starting_structure": "a calculated one from the Open Quantum Materials Database"}, "values": {"mean_charges_e": {"Y": 1.68, "Ir": -1.65, "Ag": -0.94, "Ga": -0.19}, "charges_of_unlike_sites_e": {"Ga1": -0.12, "Ga2": -0.27}, "mean_basin_volumes_Å3": {"Y": 15.4, "Ir": 25.1, "Ag": 21.3, "Ga": 17.8}}, "ground_state": {"method": "r²SCAN", "program": "our DFT code", "energy_above_hull_meV_per_atom": 42, "magnetic_order": "none"}, "run_times": {"this_property": ["Our DFT code, r²SCAN single point with Bader charges (8 atoms, 600 k-points): 53 s on 4 vCPUs (AMD EPYC)."]}}